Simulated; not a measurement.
{"formula": "TiVRu", "space_group": "P3m1", "property": "relaxed structure and formation energy", "method": {"name": "r²SCAN", "program": "dft", "known_error": "On magnetic metals in our tests, it missed measured formation enthalpies by 0.08 eV per atom and volumes by 2% on average. Its competing phases and elements may have used any of our builds. Put on one zero, their energies agreed within 0.13 meV per atom in nine of ten, but about one magnetic run in fifty ended in another state."}, "notes": ["A learned potential took the relaxation's first steps, and DFT finished it. No distortion of lower symmetry was looked for, except any that an order of spins or orbitals brings, so the crystal may be unstable against one.", "The hull is built from a list of measured and predicted phases of these elements, in the same method. Most of those were relaxed by a learned potential and then loosely by DFT, which in a few left the potential's cell as it was.", "In our tests the cohesive energies of 22 transition metals missed by 0.4 eV per atom on average, and a compound carries its elements' errors in proportion.", "The states at the Fermi level are averaged over about 0.1 eV.", "A label such as Ti1 counts that element's sites, in the structure's order.", "The formation energy is relative to ω-Ti (lower in r²SCAN than its usual form), bcc V and hcp Ru.", "Our list of phases has no other structure of this formula, so none was compared.", "r²SCAN can give a metal moments that are too large, or that the real one lacks, and can choose the wrong order."], "values": {"formation_energy_eV_per_atom": -0.495, "energy_above_hull_meV_per_atom": 64, "cohesive_energy_eV_per_atom": 5.71, "band_gap_eV": 0.0, "states_at_fermi_level_per_eV_per_atom": 0.74, "unenhanced_sommerfeld_coefficient_mJ_per_K2_per_mol_of_atoms": 1.75, "density_g_per_cm3": 7.78, "volume_Å3_per_atom": 14.21, "magnetic_order": "antiferromagnetic", "kind_of_order_is_decided_in_this_method": true, "net_moment_μB_per_formula_unit": 0.0, "dimensions_of_bonding": 3, "is_polar": true, "nearest_neighbours_Å": {"Ti–V": 2.61, "V–Ru": 2.62, "Ti–Ru": 2.63}, "neighbours": {"Ti1": "5 V (1 at 2.61, 1 at 2.72 and 3 at 3.03 Å), 6 Ru (3 at 2.64 and 3 at 2.65 Å) and 3 Ti at 3.06 Å", "Ti2": "5 Ru (4 at 2.63 and 1 at 2.70 Å), 6 V (3 at 2.65 and 3 at 3.07 Å) and 3 Ti at 3.06 Å", "V1": "5 Ti (1 at 2.61, 3 at 2.65 and 1 at 2.72 Å), 3 V at 2.63 Å and 6 Ru (3 at 3.01 and 3 at 3.06 Å)", "V2": "5 Ru (3 at 2.62 and 2 at 2.66 Å), 3 V at 2.63 Å and 6 Ti (3 at 3.03 and 3 at 3.07 Å)", "Ru1": "6 V (3 at 2.62 and 3 at 3.01 Å), 5 Ti (1 at 2.63, 3 at 2.64 and 1 at 2.70 Å) and 3 Ru at 3.09 Å", "Ru2": "6 Ti (3 at 2.63 and 3 at 2.65 Å), 5 V (2 at 2.66 and 3 at 3.06 Å) and 3 Ru at 3.09 Å"}, "lowest_mixture_of_other_formulas": [{"formula": "TiRu", "space_group": "Pm-3m", "share_of_atoms": 0.667, "formation_energy_eV_per_atom": -0.839, "structure_is_from": "the Materials Project"}, {"formula": "V", "share_of_atoms": 0.333}], "energy_above_that_mixture_meV_per_atom": 64}, "structure": {"cell": {"a": 4.298, "c": 5.329}, "sites": [["Ti", "1a", 0, 0, 0], ["Ti", "1b", "1/3", "2/3", 0.3345], ["V", "1a", 0, 0, 0.51], ["V", "1c", "2/3", "1/3", 0.6725], ["Ru", "1b", "1/3", "2/3", 0.8283], ["Ru", "1c", "2/3", "1/3", 0.1726]], "relaxed_in": "r²SCAN", "before_relaxation": {"source": "a calculated one from the Alexandria database", "space_group": "P3m1", "cell": {"a": 4.303, "c": 5.334}, "sites": [["Ti", "1a", 0, 0, 0], ["Ti", "1b", "1/3", "2/3", 0.3365], ["V", "1a", 0, 0, 0.5088], ["V", "1c", "2/3", "1/3", 0.6652], ["Ru", "1b", "1/3", "2/3", 0.8262], ["Ru", "1c", "2/3", "1/3", 0.1719]]}}, "run_times": {"relaxation_and_ground_state": ["The learned potential PET-OMat, first guess at the structure, which DFT may not use (6 atoms): 11 s on 4 vCPUs (AMD EPYC).", "r²SCAN single point, 2 runs (6 atoms, spin-polarised): 33 s (135 k-points) and 41 s (486 k-points, light settings) on 4 vCPUs (Intel Xeon).", "r²SCAN relaxation, 3 runs (spin-polarised): from 16 s (6 atoms, 525 k-points, 6 steps) to 30 s (6 atoms, 1,152 k-points, 5 steps) on 16 vCPUs (Intel Xeon), summing to 71 s.", "r²SCAN single point, 7 runs: from 8 s (6 atoms, 486 k-points, light settings) to 44 s (6 atoms, 1,152 k-points, spin-polarised) on 4 vCPUs (Intel Xeon), summing to 3.2 min.", "r²SCAN single point, 5 runs (spin-polarised): from 24 s (12 atoms, 400 k-points, light settings) to 3.0 min (24 atoms, 288 k-points, light settings) on 16 vCPUs (Intel Xeon), summing to 7.4 min.", "r²SCAN single point with band energies (12 atoms, 576 k-points, bands at 139 k-points, spin-polarised): 37 s on 16 vCPUs (Intel Xeon).", "Together these used 2.8 vCPU-hours."]}}